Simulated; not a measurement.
{"formula": "SnTa3S6", "space_group": "P6_3/mcm", "property": "shifts of the vibrations at Γ with pressure", "method": {"name": "harmonic modes at Γ, from force constants by perturbation theory in r²SCAN, in cells with 2% less and more volume, with the shape and atoms relaxed", "program": "The DFT code, with our own scripts for the modes and their slopes", "known_error": "In our only test on a metal, Sb, the slope was nearly twice the measured one, while in 14 insulators without moments, half of 62 measured slopes, all under 10 cm⁻¹ per GPa, were met within 0.4."}, "notes": ["A Grüneisen parameter is −d ln ν/d ln V, and a slope is that times the frequency over the bulk modulus, both at zero pressure and 0 K.", "Under 50 cm⁻¹ neither a Grüneisen parameter nor a slope counts as a value, since a small error in the forces can change them much.", "In our tests, two codes' Grüneisen parameters differed by up to 0.15 for lines above 170 cm⁻¹, and mostly by up to 0.4 for those from 90 to 150, and none under 90 was compared. For a line near 90 cm⁻¹ that pressure softens fast, they were −5.9 and −4.4.", "In our tests on 20 non-magnetic metals in r²SCAN, 1.5 times the k-points along each axis changed the highest line's Grüneisen parameter by 3% or less in 18, and by 10 and 14% in the other two.", "The k-points can move a metal's low modes far: in our tests a denser mesh raised one by half in one metal, and made a large imaginary one real in another.", "The values leave out spin–orbit coupling."], "caution": "Some of these results are doubtful; see the notes after them.", "values": {"highest_mode_slope_cm-1_per_GPa": 2.7, "highest_mode_gruneisen_parameter": 0.48, "least_gruneisen_parameter_of_modes_from_50_cm-1": 0.2, "modes": [{"frequency_cm-1": 33, "symmetry": "E2g", "allowed_in": "Raman", "gruneisen_parameter": null, "slope_cm-1_per_GPa": null, "kinetic_energy_and_motion": "Ta 75%, S 25%"}, {"frequency_cm-1": 61, "symmetry": "B2g", "allowed_in": "neither Raman nor infrared", "gruneisen_parameter": 2.0, "slope_cm-1_per_GPa": 1.8, "kinetic_energy_and_motion": "Ta 76%, S 24%"}, {"frequency_cm-1": 68, "symmetry": "A2u", "allowed_in": "infrared", "gruneisen_parameter": 9.7, "slope_cm-1_per_GPa": 10.0, "kinetic_energy_and_motion": "Sn 85%"}, {"frequency_cm-1": 70, "symmetry": "E2u", "allowed_in": "neither Raman nor infrared", "gruneisen_parameter": 2.9, "slope_cm-1_per_GPa": 3.1, "kinetic_energy_and_motion": "Sn 99%"}, {"frequency_cm-1": 71, "symmetry": "E1u", "allowed_in": "infrared", "gruneisen_parameter": 2.8, "slope_cm-1_per_GPa": 3.0, "kinetic_energy_and_motion": "Sn 82%, Ta 15%"}, {"frequency_cm-1": 75, "symmetry": "B1u", "allowed_in": "neither Raman nor infrared", "gruneisen_parameter": 7.7, "slope_cm-1_per_GPa": 8.6, "kinetic_energy_and_motion": "Sn 99%"}, {"frequency_cm-1": 124, "symmetry": "E1u", "allowed_in": "infrared", "gruneisen_parameter": 1.1, "slope_cm-1_per_GPa": 2.0, "kinetic_energy_and_motion": "Ta 89%"}, {"frequency_cm-1": 125, "symmetry": "E2g", "allowed_in": "Raman", "gruneisen_parameter": 1.1, "slope_cm-1_per_GPa": 2.0, "kinetic_energy_and_motion": "Ta 90%"}, {"frequency_cm-1": 134, "symmetry": "B1g", "allowed_in": "neither Raman nor infrared", "gruneisen_parameter": 0.2, "slope_cm-1_per_GPa": 0.5, "kinetic_energy_and_motion": "Ta 87%"}, {"frequency_cm-1": 135, "symmetry": "A1u", "allowed_in": "neither Raman nor infrared", "gruneisen_parameter": 0.2, "slope_cm-1_per_GPa": 0.5, "kinetic_energy_and_motion": "Ta 87%"}, {"frequency_cm-1": 137, "symmetry": "A2u", "allowed_in": "infrared", "gruneisen_parameter": 0.8, "slope_cm-1_per_GPa": 1.6, "kinetic_energy_and_motion": "Ta 86%"}, {"frequency_cm-1": 138, "symmetry": "B2g", "allowed_in": "neither Raman nor infrared", "gruneisen_parameter": 0.7, "slope_cm-1_per_GPa": 1.5, "kinetic_energy_and_motion": "Ta 87%"}, {"frequency_cm-1": 148, "symmetry": "E2g", "allowed_in": "Raman", "gruneisen_parameter": 0.7, "slope_cm-1_per_GPa": 1.5, "kinetic_energy_and_motion": "Ta 93%"}, {"frequency_cm-1": 150, "symmetry": "E1u", "allowed_in": "infrared", "gruneisen_parameter": 0.8, "slope_cm-1_per_GPa": 1.8, "kinetic_energy_and_motion": "Ta 89%"}, {"frequency_cm-1": 261, "symmetry": "E2u", "allowed_in": "neither Raman nor infrared", "gruneisen_parameter": 0.26, "slope_cm-1_per_GPa": 1.0, "kinetic_energy_and_motion": "S 100%; stretches Ta–S"}, {"frequency_cm-1": 262, "symmetry": "E1g", "allowed_in": "Raman", "gruneisen_parameter": 0.36, "slope_cm-1_per_GPa": 1.4, "kinetic_energy_and_motion": "S 100%; stretches Ta–S"}, {"frequency_cm-1": 275, "symmetry": "E2u", "allowed_in": "neither Raman nor infrared", "gruneisen_parameter": 1.2, "slope_cm-1_per_GPa": 5.0, "kinetic_energy_and_motion": "S 99%; stretches Ta–S"}, {"frequency_cm-1": 294, "symmetry": "E1g", "allowed_in": "Raman", "gruneisen_parameter": 1.02, "slope_cm-1_per_GPa": 4.5, "kinetic_energy_and_motion": "S 100%; stretches Ta–S"}, {"frequency_cm-1": 313, "symmetry": "A2u", "allowed_in": "infrared", "gruneisen_parameter": 0.55, "slope_cm-1_per_GPa": 2.6, "kinetic_energy_and_motion": "S 85%; stretches Ta–S"}, {"frequency_cm-1": 315, "symmetry": "B2g", "allowed_in": "neither Raman nor infrared", "gruneisen_parameter": 0.52, "slope_cm-1_per_GPa": 2.5, "kinetic_energy_and_motion": "S 86%; stretches Ta–S"}, {"frequency_cm-1": 319, "symmetry": "E1u", "allowed_in": "infrared", "gruneisen_parameter": 0.36, "slope_cm-1_per_GPa": 1.7, "kinetic_energy_and_motion": "S 79%, Ta 20%; stretches Ta–S"}, {"frequency_cm-1": 320, "symmetry": "E2g", "allowed_in": "Raman", "gruneisen_parameter": 0.33, "slope_cm-1_per_GPa": 1.6, "kinetic_energy_and_motion": "S 79%, Ta 21%; stretches Ta–S"}, {"frequency_cm-1": 322, "symmetry": "A1g", "allowed_in": "Raman", "gruneisen_parameter": 0.3, "slope_cm-1_per_GPa": 1.5, "kinetic_energy_and_motion": "S 100%; stretches Ta–S"}, {"frequency_cm-1": 322, "symmetry": "B1u", "allowed_in": "neither Raman nor infrared", "gruneisen_parameter": 0.34, "slope_cm-1_per_GPa": 1.6, "kinetic_energy_and_motion": "S 99%; stretches Ta–S"}, {"frequency_cm-1": 322, "symmetry": "B1g", "allowed_in": "neither Raman nor infrared", "gruneisen_parameter": 0.84, "slope_cm-1_per_GPa": 4.1, "kinetic_energy_and_motion": "S 87%; stretches Ta–S"}, {"frequency_cm-1": 322, "symmetry": "A1u", "allowed_in": "neither Raman nor infrared", "gruneisen_parameter": 0.85, "slope_cm-1_per_GPa": 4.1, "kinetic_energy_and_motion": "S 87%; stretches Ta–S"}, {"frequency_cm-1": 329, "symmetry": "E1u", "allowed_in": "infrared", "gruneisen_parameter": 0.64, "slope_cm-1_per_GPa": 3.1, "kinetic_energy_and_motion": "S 85%; stretches Ta–S"}, {"frequency_cm-1": 330, "symmetry": "E2g", "allowed_in": "Raman", "gruneisen_parameter": 0.64, "slope_cm-1_per_GPa": 3.2, "kinetic_energy_and_motion": "S 86%; stretches Ta–S"}, {"frequency_cm-1": 331, "symmetry": "A2g", "allowed_in": "neither Raman nor infrared", "gruneisen_parameter": 0.72, "slope_cm-1_per_GPa": 3.6, "kinetic_energy_and_motion": "S 100%; stretches Ta–S"}, {"frequency_cm-1": 332, "symmetry": "B2u", "allowed_in": "neither Raman nor infrared", "gruneisen_parameter": 0.74, "slope_cm-1_per_GPa": 3.7, "kinetic_energy_and_motion": "S 100%; stretches Ta–S"}, {"frequency_cm-1": 334, "symmetry": "E2u", "allowed_in": "neither Raman nor infrared", "gruneisen_parameter": 0.66, "slope_cm-1_per_GPa": 3.3, "kinetic_energy_and_motion": "S 100%; stretches Ta–S"}, {"frequency_cm-1": 340, "symmetry": "E1g", "allowed_in": "Raman", "gruneisen_parameter": 0.83, "slope_cm-1_per_GPa": 4.2, "kinetic_energy_and_motion": "S 100%; stretches Ta–S"}, {"frequency_cm-1": 349, "symmetry": "E1u", "allowed_in": "infrared", "gruneisen_parameter": 0.57, "slope_cm-1_per_GPa": 3.0, "kinetic_energy_and_motion": "S 92%; stretches Ta–S"}, {"frequency_cm-1": 360, "symmetry": "A2u", "allowed_in": "infrared", "gruneisen_parameter": 0.72, "slope_cm-1_per_GPa": 3.9, "kinetic_energy_and_motion": "S 73%, Ta 27%; stretches Ta–S"}, {"frequency_cm-1": 362, "symmetry": "E2g", "allowed_in": "Raman", "gruneisen_parameter": 0.71, "slope_cm-1_per_GPa": 3.9, "kinetic_energy_and_motion": "S 93%; stretches Ta–S"}, {"frequency_cm-1": 365, "symmetry": "B1u", "allowed_in": "neither Raman nor infrared", "gruneisen_parameter": 0.61, "slope_cm-1_per_GPa": 3.3, "kinetic_energy_and_motion": "S 100%; stretches Ta–S"}, {"frequency_cm-1": 374, "symmetry": "B2g", "allowed_in": "neither Raman nor infrared", "gruneisen_parameter": 0.74, "slope_cm-1_per_GPa": 4.2, "kinetic_energy_and_motion": "S 77%, Ta 23%; stretches Ta–S"}, {"frequency_cm-1": 379, "symmetry": "A1g", "allowed_in": "Raman", "gruneisen_parameter": 0.48, "slope_cm-1_per_GPa": 2.7, "kinetic_energy_and_motion": "S 100%; stretches Ta–S"}], "bulk_modulus_GPa": 67, "percent_change_of_axes_for_1_percent_of_volume": {"a": 0.23, "c": 0.53}}, "structure": {"cell": {"a": 5.791, "c": 14.584}, "sites": [["Sn", "2b", 0, 0, 0], ["Ta", "2a", 0, 0, 0.25], ["Ta", "4c", "1/3", "2/3", 0.25], ["S", "12k", 0.3351, 0, 0.1436]], "relaxed_in": "r²SCAN", "starting_structure": "a calculated one from the Materials Project"}, "ground_state": {"method": "r²SCAN", "program": "dft", "energy_above_hull_meV_per_atom": 0, "magnetic_order": "none"}, "notes_on_the_results": {"notes": ["If it's really a metal, free electrons largely hide the infrared lines.", "A separate calculation of its harmonic spectrum, by frozen waves, found no imaginary mode at its own wavevectors."]}, "run_times": {"this_property": ["r²SCAN relaxation in a fixed cell, 5 runs (20 atoms, 324 k-points): from 17 s (2 steps) to 35 s (4 steps) on 16 vCPUs (AMD EPYC), summing to 2.0 min.", "r²SCAN DFPT Γ-point phonons with their ground state, 3 runs (20 atoms, 324 k-points): 37 to 62 min each on 16 vCPUs (AMD EPYC), summing to 2.3 h.", "Together these used 38 vCPU-hours."]}}